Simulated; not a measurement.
{"formula": "Na2OsCdH6", "space_group": "P-3m1", "property": "Bader charges", "method": {"name": "r²SCAN, with Bader's analysis of the density", "program": "our DFT code", "known_error": "In our tests on over 100 crystals, our DFT code's and VASP's mean charges of an element differed by 0.01 e in the median, and by about 0.3 e at most, in perchlorates, where our DFT code's match a calculation with all the electrons."}, "notes": ["A Bader charge is not an oxidation state: in a salt it's usually smaller, and in an alloy it also counts how the atoms share the space.", "Our own script averages the atoms' charges, and gives any maximum of the density on a bond between two like atoms of a non-metal or metalloid to those atoms.", "The values leave out spin–orbit coupling.", "The remaining notes are on the crystal's structure and ground state.", "The gap in r²SCAN is typically 20 to 30% too narrow, by our tests."], "structure": {"cell": {"a": 5.357, "c": 5.255}, "sites": [["Na", "2d", "1/3", "2/3", 0.1306], ["Os", "1a", 0, 0, 0], ["Cd", "1b", 0, 0, 0.5], ["H", "6i", 0.156, 0.844, 0.8259]], "relaxed_in": "r²SCAN", "starting_structure": "a calculated one from the Alexandria database"}, "values": {"mean_charges_e": {"Na": 0.86, "Os": 0.08, "Cd": 0.64, "H": -0.41}, "mean_basin_volumes_Å3": {"Na": 10.1, "Os": 19.4, "Cd": 26.9, "H": 10.2}}, "ground_state": {"method": "r²SCAN", "program": "our DFT code", "energy_above_hull_meV_per_atom": 33, "magnetic_order": "none"}, "notes_on_the_results": {"notes": ["The basins leave out 2% of the cell, where the density is under 0.001 electrons per bohr³."]}, "run_times": {"this_property": ["Our DFT code, r²SCAN single point with Bader charges (10 atoms, 336 k-points): 19 s on 4 vCPUs (Intel Xeon)."]}}